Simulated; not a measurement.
{"material": "amorphous Al₅₄Ca₄₆ oxide", "family": "silicate glasses and oxynitrides", "design": {"base": "Al", "second": "Ca", "second_percent": 46, "third": null, "third_percent": 0, "fourth": null, "fourth_percent": 0, "nitrogen": 0}, "nominal_atomic_percent": {"Al": 23.79, "Ca": 20.26, "O": 55.95}, "method": "One cell of this glass, which learned potentials quenched from the melt and DFT then relaxed. One cell's values scatter about the glass's. Springs kept the hot anions from pairing. So fast a quench leaves more disorder than a real glass has, and the composition may really crystallise or unmix. VASP then calculated the cells in r²SCAN+rVV10 at one k-point, without spin. A cell counts as relaxed if no force is over 0.15 eV/Å. A learned potential proposes how the ions follow a strain or a field, and directions in which it slides are pinned. That can leave one cell's modulus a fifth too high. The moduli are Voigt's averages, an upper bound. Neighbours are counted within 1.32 times the cation's usual distance to its three nearest anions, and their means are over the cations. The mean bond length averages each kind of bond's median. The formation energy is from the elements' crystals and molecules, whose runs had their own cutoff and k-meshes, with no correction. The electrons' responses are plain r²SCAN's. The spectrum is of independent electrons on a finer mesh, with the empty bands raised by HSE06's shift. Tauc's line is fitted where α is 30,000 to 200,000 per cm, and no gap is given where it ends well below the cells' lowest transitions. The index is at 633 nm, from ε∞ in a finite field, with that spectrum's dispersion.", "check_against_measurements": {"summary": "Against measurements on dense films and bulk glasses of oxides and oxynitrides, this method's mean error, and its root-mean-square error in a change, were: density 1% low and 5% (45 cases); Young's modulus 18% low and 21% (29 cases); index 1% high and 3% (34 cases); dielectric constant κ 3% low and 37% (76 cases); Tauc gap 13% low and 23% (31 cases, and 1 with no value). Over amorphous materials of all sorts, they were 1% high and 2% for 50 bond lengths, and 1% high and 13% for 53 coordination numbers. No formation energy or thermal conductivity was compared.", "properties": {"density": {"bar": "met", "least_change_taken_as_resolved": "12%"}, "Young's modulus": {"bar": "missed, with an error in a change of 21% (23% among films), against a bar of 11% and 64% for predicting no change", "least_change_taken_as_resolved": "26%"}, "refractive index": {"bar": "missed, with an error in a change of 4.1% among films, against a bar of 3.5% and 19% for predicting no change", "least_change_taken_as_resolved": "7%"}, "dielectric constant κ": {"bar": "missed, with an error in a change of 37% (45% among films), against a bar of 15% and 90% for predicting no change", "least_change_taken_as_resolved": "57%"}, "Tauc gap": {"bar": "missed, with an error in a change of 23%, against a bar of 9% and 39% for predicting no change", "least_change_taken_as_resolved": "26%"}, "mean bond length": {"bar": "missed, with an error in a change of 2.7% among films, against a bar of 2% and 22% for predicting no change", "least_change_taken_as_resolved": "4%"}, "mean coordination number": {"bar": "missed, with an error in a change of 13% (15% among films), against a bar of 10% and 69% for predicting no change", "least_change_taken_as_resolved": "17%"}}}, "atoms_in_the_cell": {"Al": 24, "Ca": 21, "O": 57}, "density_g_per_cm3": 3.029, "youngs_modulus_gpa": 94.727, "mean_coordination": 5.067, "mean_bond_length_angstrom": 2.122, "formation_energy_ev_per_atom": -3.275, "static_dielectric_constant": 11.248, "refractive_index": 1.723, "tauc_gap_ev": 5.278, "bulk_modulus_gpa": 84.061, "shear_modulus_gpa": 36.095, "electronic_dielectric_constant": 2.909, "hse06_gap_between_levels_at_gamma_ev": 4.975, "failures": [], "structure_from_the_learned_potential": {"cubic_cell_side_angstrom": 10.978, "positions_angstrom": {"Al": [[4.953, 2.843, 10.091], [7.25, 4.154, 0.855], [10.135, 5.798, 3.71], [2.162, 4.416, 0.59], [9.998, 9.287, 7.81], [10.182, 3.918, 1.273], [0.614, 9.545, 0.788], [8.796, 4.325, 6.178], [10.564, 2.793, 8.362], [2.579, 4.054, 8.69], [5.153, 8.503, 1.752], [6.031, 0.99, 5.318], [9.504, 1.109, 0.065], [7.35, 8.143, 8.708], [8.698, 7.513, 5.662], [7.337, 6.612, 2.878], [2.967, 2.338, 4.673], [8.99, 10.611, 5.305], [4.431, 1.29, 7.892], [3.116, 1.751, 1.36], [3.844, 6.456, 7.653], [10.763, 1.95, 5.458], [6.317, 6.356, 6.352], [1.532, 8.319, 9.031]], "Ca": [[3.434, 10.166, 3.503], [0.329, 6.075, 7.034], [6.131, 0.921, 0.925], [2.482, 7.391, 1.325], [1.729, 10.918, 6.58], [8.22, 2.347, 3.483], [0.293, 8.789, 4.219], [0.573, 1.049, 2.512], [1.443, 0.716, 9.646], [6.663, 9.394, 3.922], [4.996, 3.625, 6.293], [7.635, 4.958, 8.854], [8.324, 8.911, 0.459], [4.988, 3.814, 2.792], [1.565, 4.357, 3.304], [5.215, 6.093, 10.52], [3.034, 6.942, 4.574], [7.499, 0.291, 8.677], [10.08, 6.505, 10.662], [4.421, 9.273, 6.858], [4.151, 9.869, 10.08]], "O": [[5.319, 10.211, 2.033], [6.508, 5.373, 1.928], [1.297, 9.754, 2.414], [5.441, 1.189, 9.645], [9.046, 6.659, 2.738], [0.498, 5.019, 0.7], [9.075, 10.586, 7.02], [6.01, 1.365, 7.058], [6.269, 4.004, 10.326], [5.91, 2.536, 4.503], [7.103, 4.704, 6.477], [3.254, 1.48, 3.117], [9.68, 4.265, 7.74], [3.332, 10.927, 8.199], [1.855, 8.941, 10.641], [3.128, 7.901, 8.33], [10.457, 0.373, 4.625], [1.14, 3.183, 9.109], [4.011, 2.96, 8.536], [3.145, 4.822, 10.164], [1.728, 2.837, 1.336], [10.951, 0.12, 0.308], [7.582, 7.368, 7.103], [7.447, 6.918, 9.979], [9.573, 1.852, 9.451], [8.847, 4.549, 0.27], [9.441, 5.795, 5.387], [3.041, 5.275, 1.865], [5.413, 5.817, 8.142], [2.927, 0.442, 0.296], [8.825, 8.98, 4.626], [2.305, 9.128, 5.289], [6.984, 2.747, 1.788], [4.002, 7.994, 2.965], [7.034, 6.901, 4.674], [8.047, 0.15, 0.125], [0.241, 1.726, 7.105], [4.458, 7.971, 0.281], [3.486, 1.69, 6.201], [0.678, 9.727, 8.273], [3.468, 4.033, 4.548], [4.43, 2.72, 0.784], [4.641, 6.976, 6.102], [6.052, 9.306, 8.611], [7.602, 0.428, 4.62], [10.385, 8.324, 0.853], [10.201, 8.026, 6.557], [8.846, 9.003, 9.108], [0.784, 6.444, 4.056], [0.475, 6.953, 8.986], [6.824, 8.076, 2.066], [9.306, 2.901, 5.37], [5.126, 10.467, 5.101], [10.218, 4.198, 3.03], [2.611, 5.222, 7.362], [1.188, 2.397, 4.515], [9.811, 2.185, 1.444]]}}, "structure_relaxed_by_dft": {"cubic_cell_side_angstrom": 10.959, "positions_angstrom": {"Al": [[4.942, 2.843, 10.066], [7.234, 4.151, 0.844], [10.117, 5.783, 3.678], [2.175, 4.403, 0.621], [9.965, 9.282, 7.798], [10.174, 3.903, 1.277], [0.639, 9.554, 0.79], [8.8, 4.327, 6.16], [10.541, 2.804, 8.364], [2.564, 4.054, 8.7], [5.133, 8.479, 1.724], [6.034, 0.986, 5.303], [9.472, 1.113, 0.056], [7.335, 8.133, 8.702], [8.679, 7.503, 5.642], [7.305, 6.597, 2.854], [2.992, 2.348, 4.693], [8.973, 10.583, 5.276], [4.424, 1.279, 7.883], [3.11, 1.741, 1.372], [3.826, 6.445, 7.628], [10.755, 1.932, 5.475], [6.3, 6.356, 6.337], [1.52, 8.311, 9.007]], "Ca": [[3.428, 10.144, 3.494], [0.325, 6.074, 7.038], [6.124, 0.93, 0.919], [2.454, 7.353, 1.298], [1.732, 10.897, 6.558], [8.198, 2.366, 3.484], [0.32, 8.765, 4.187], [0.55, 1.057, 2.514], [1.429, 0.712, 9.601], [6.644, 9.37, 3.9], [5.03, 3.618, 6.311], [7.636, 4.948, 8.829], [8.341, 8.905, 0.474], [4.977, 3.801, 2.792], [1.551, 4.321, 3.321], [5.234, 6.089, 10.484], [3.075, 6.81, 4.496], [7.478, 0.287, 8.662], [10.061, 6.494, 10.678], [4.405, 9.251, 6.832], [4.13, 9.853, 10.077]], "O": [[5.272, 10.195, 1.978], [6.459, 5.375, 1.892], [1.312, 9.793, 2.415], [5.422, 1.189, 9.621], [9.01, 6.592, 2.681], [0.514, 5.018, 0.73], [9.019, 10.556, 6.994], [6.013, 1.344, 7.048], [6.271, 3.988, 10.29], [5.913, 2.549, 4.513], [7.11, 4.712, 6.456], [3.296, 1.504, 3.132], [9.686, 4.28, 7.723], [3.323, 10.897, 8.187], [1.861, 8.937, 10.613], [3.107, 7.891, 8.297], [10.464, 0.355, 4.644], [1.128, 3.182, 9.137], [3.991, 2.959, 8.527], [3.144, 4.829, 10.17], [1.721, 2.833, 1.381], [10.916, 0.123, 0.287], [7.546, 7.399, 7.073], [7.446, 6.89, 9.956], [9.517, 1.872, 9.43], [8.841, 4.532, 0.277], [9.43, 5.794, 5.357], [3.036, 5.262, 1.917], [5.405, 5.806, 8.108], [2.892, 0.457, 0.285], [8.813, 8.955, 4.59], [2.305, 9.114, 5.277], [6.955, 2.757, 1.794], [3.987, 7.98, 2.946], [7.016, 6.878, 4.65], [8.023, 0.145, 0.124], [0.252, 1.719, 7.13], [4.424, 7.93, 0.267], [3.513, 1.674, 6.203], [0.665, 9.721, 8.255], [3.474, 4.06, 4.577], [4.401, 2.736, 0.774], [4.622, 6.961, 6.078], [6.027, 9.287, 8.622], [7.595, 0.427, 4.568], [10.411, 8.311, 0.902], [10.17, 8.014, 6.555], [8.828, 8.996, 9.11], [0.786, 6.427, 4.007], [0.453, 6.949, 8.99], [6.807, 8.066, 2.044], [9.299, 2.883, 5.381], [5.133, 10.44, 5.081], [10.21, 4.161, 3.04], [2.585, 5.212, 7.366], [1.212, 2.38, 4.548], [9.783, 2.173, 1.442]]}}, "run_times": ["melt and quench on the learned potential PET-MAD-S 1.6 (with VASP's single points, to correct its pressure), 6 runs (100 to 102 atoms): 4,306 to 7,205 s each on 4 vCPUs (AMD EPYC, Intel Xeon).", "r²SCAN+rVV10 relaxation in VASP, 6 runs (100 to 102 atoms): 306 to 1,449 s each on 16 vCPUs (AMD EPYC).", "r²SCAN response to a field in VASP, 4 runs (100 to 102 atoms): 1,225 to 3,439 s each on 16 vCPUs (AMD EPYC).", "r²SCAN+rVV10 force constants in VASP, 4 runs (100 to 102 atoms): 481 to 810 s each on 16 vCPUs (AMD EPYC, Intel Xeon).", "r²SCAN+rVV10 elastic constants in VASP, 6 runs (100 to 102 atoms): 842 to 1,749 s each on 16 vCPUs (AMD EPYC, Intel Xeon).", "HSE06 levels in VASP, 4 runs (100 to 102 atoms): 135 to 569 s each on 16 vCPUs (AMD EPYC, Intel Xeon).", "r²SCAN optical spectrum in VASP, 4 runs (100 to 102 atoms): 891 to 1,312 s each on 16 vCPUs (AMD EPYC)."]}